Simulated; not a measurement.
{"formula": "(NH4)2NaCrF6", "space_group": "Fm-3m", "property": "dielectric response", "method": {"name": "r²SCAN+U (U = 1 eV on Cr) finite displacements for the vibrations and the Born charges, by forces and Berry phases, and HSE06 perturbation theory for the electronic permittivity, at 0 K, in its magnetic order", "program": "dft", "known_error": "In our tests of this method on magnetic insulators in which HSE06 gave a value, most of them with a U, the electronic permittivity was typically 5% from the measured one (12 crystals, whose mean errors reached 10%), and the static one typically 7% (15, many measured at room temperature, whose mean errors reached 21%), but no tested crystal was molecular or hydrogen-bonded."}, "notes": ["Perturbation theory here doesn't take r²SCAN with spin, so the electronic permittivity is HSE06's, on the same structure.", "Harmonic stretches of bonds to H lie several per cent above the real ones.", "The indices and the reflectance, at normal incidence, hold well below the gap and above the vibrations, and the polarisability is by Clausius and Mossotti's relation.", "Tensors have x along a and y in the plane of a and b, and a Born tensor is that of the atom at its site's listed position, with a row for each direction of the field.", "The listed frequencies are harmonic, at Γ and transverse, with each degenerate set given once, and a negative one is imaginary. Stability away from Γ wasn't calculated.", "The remaining notes are on the crystal's structure and ground state.", "In our tests on five chlorides and bromides, the gap in r²SCAN with a U was up to 1.5 eV too narrow. We have tested no fluoride, whose gap may be several eV too narrow.", "r²SCAN+U can choose the wrong magnetic order, or give one to a crystal that really has none."], "caution": "Some of these results are doubtful; see the notes after them.", "structure": {"cell": {"a": 8.476}, "sites": [["Na", "4a", 0, 0, 0], ["Cr", "4b", 0.5, 0.5, 0.5], ["N", "8c", 0.25, 0.25, 0.25], ["H", "32f", 0.3195, 0.3195, 0.3195], ["F", "24e", 0.2744, 0, 0]], "relaxed_in": "r²SCAN+U (U = 1 eV on Cr)", "starting_structure": "a calculated one from the Materials Project"}, "values": {"static_permittivity": null, "electronic_permittivity": 2.12, "ionic_permittivity": null, "refractive_index": 1.46, "principal_refractive_indices": [1.455, 1.455, 1.455], "birefringence": 0.0, "reflectance_below_the_gap": 0.034, "electronic_polarisability_Å3_per_formula_unit": 9.87, "static_permittivity_tensor": null, "electronic_permittivity_tensor": [[2.12, 0, 0], [0, 2.12, 0], [0, 0, 2.12]], "born_charges_e": [{"site": "Na", "mean": 1.2}, {"site": "Cr", "mean": 2.81}, {"site": "N", "mean": -0.5}, {"site": "H", "mean": 0.44, "tensor": [[0.44, 0.14, 0.14], [0.14, 0.44, 0.14], [0.14, 0.14, 0.44]]}, {"site": "F", "mean": -1.09, "tensor": [[-1.55, 0, 0], [0, -0.85, 0], [0, 0, -0.85]]}], "infrared_active_frequencies_cm-1": [176, 192, 289, 528, 1435, 3491], "permittivity_that_each_adds": null, "other_optical_frequencies_cm-1": [-320, -296, 99, 185, 218, 249, 441, 541, 1414, 1656, 1720, 3406, 3413, 3482], "highest_polar_longitudinal_frequency_cm-1": 3520}, "ground_state": {"method": "r²SCAN+U", "program": "dft", "energy_above_hull_meV_per_atom": 0, "magnetic_order": "ferromagnetic", "kind_of_order_is_decided_in_this_method": false}, "notes_on_the_results": {"notes": ["The static permittivity is too unsure to count as a result. A vibration at Γ is imaginary, at 320i cm⁻¹, so in r²SCAN+U the crystal would distort, unless zero-point motion or heat holds it. The ions' response holds only at a minimum. Moving the atoms along the vibration at 320i cm⁻¹ would lower the space group to I4/m, R-3 or C2/m, or further, depending on how its components are combined. As calculated, the static permittivity would be 6.45.", "The lowest optical vibration's kinetic energy is 96% H, and the highest one's 92% H.", "The structure's symmetry forbids piezoelectricity.", "For comparison, the crystal was relaxed again and calculated wholly in PBEsol, with a U of 2.8 eV on Cr. Its volume there is 0.6% larger. Its gap on the k-mesh is then 3.70 eV. That gives a mean electronic permittivity of 2.29 and no firm static one, with the lowest vibration at 299i cm⁻¹. That relaxation, and any run in PBEsol with phonons or Berry phases, count in this record's times, but not in its values.", "The remaining notes are on the crystal's structure and ground state.", "The magnetic order is undecided, since the lowest states are too close to rank with confidence.", "The gap depends on the order: in r²SCAN+U and on the same k-points, another state, with opposed spins and no net moment, has a gap that is 0.07 eV wider."]}, "run_times": {"this_property": ["r²SCAN+U finite-difference Γ-point phonons with their ground state (18 atoms, 4×4×4 k-mesh, spin-polarised): 58 s on 16 vCPUs (AMD EPYC).", "r²SCAN+U single point with Berry-phase polarisation, 9 runs (18 atoms, 4×4×4 k-mesh, spin-polarised): 11 to 19 s each on 4 vCPUs (AMD EPYC), summing to 2.1 min.", "HSE06 single point (18 atoms, 16 k-points, spin-polarised): 11 s on 16 vCPUs (AMD EPYC).", "HSE06 DFPT permittivity and Born charges with their ground state (18 atoms, 16 k-points, further k-points of its own for the field's response, spin-polarised): 58 s on 16 vCPUs (AMD EPYC).", "PBEsol+U single point (18 atoms, 4×4×4 k-mesh, spin-polarised): 6 s on 4 vCPUs (AMD EPYC).", "PBEsol+U relaxation (18 atoms, 4×4×4 k-mesh, spin-polarised, 7 steps): 14 s on 4 vCPUs (AMD EPYC).", "PBEsol+U relaxation (18 atoms, 6×6×6 k-mesh, spin-polarised, 2 steps): 6 s on 16 vCPUs (AMD EPYC).", "PBEsol+U single point with band energies, 3 runs (18 atoms, 6×6×6 k-mesh, spin-polarised): from 9 s (bands at 17 k-points) to 10 s (bands at 11 k-points) on 4 vCPUs (AMD EPYC), summing to 29 s.", "PBEsol+U DFPT Γ-point phonons, permittivity and Born charges with their ground state (18 atoms, 4×4×4 k-mesh, further k-points of its own for the field's response, spin-polarised): 51 s on 16 vCPUs (Intel Xeon).", "Together these used 61 vCPU-minutes."]}}